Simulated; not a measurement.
{"material": "amorphous SiO₂/largely crystalline HfO₂ with an oxide layer of 75% Po and 25% Ga", "family": "dipole layers between amorphous silica and largely crystalline hafnia", "design": {"dopant": "Po", "codopant": "Ga", "share": 25}, "added_cations_1e14_per_cm2": {"Ga": 1.81, "Po": 5.44}, "method": "Learned potentials made this structure. NEP89 quenched the two films, and PET-MAD relaxed them, and then, with every mass set to 25 u, melted the middle of the stack at 5000 K, held it at 3200 K for 4.5 ps, cooled it to 1400 K in 9 ps and then to 100 K, and relaxed it. r²SCAN at 500 eV (PAW, Γ point, dipole correction) then relaxed it for up to 12 steps, towards 0.12 eV/Å. Atoms tagged 0 stayed where the potentials put them, and those tagged 2 moved as one body. The undoped stacks' and crystalline oxides' values were calculated beforehand in the DFT code, with the same PAW files. A threshold shift is the vacuum step of a blank, which is the same stack with a layer of HfO₂, less this stack's.", "check_against_measurements": "This method missed its check: for six elements, differences between mean shifts were 0.32 V off, where 0.25 was allowed and predicting no change gives 0.44. That supports a large change's direction, and not its size. The other quantities are unchecked. No measured shift was compared for Ga. No measured shift was compared for Po.", "limits": "There is no silicon channel, gate metal or fixed charge, and the layer was put at the interface by hand. The potentials have no explicit long-range electrostatics. PET-MAD's energies favour large dipoles more than r²SCAN's do, so it probably exaggerates differences between layers. The slab's free faces can set its gap. The melt's height is fixed by an assumed volume for each oxide, which the added thickness mostly repeats.", "note": "This is one small glass. Its step scatters from glass to glass by 0.6 to 1.2 V, depending on the layer, so only the mean of many is a prediction. A state's shares are as the DFT code divides it among the atoms, and another division would give other shares.", "zero_of_the_shifts": "The blank only adds HfO₂ to HfO₂, which should shift nothing, yet its vacuum step lies 0.26 ± 0.05 V from that of the stack with no layer, for an unknown cause. So the zero of these shifts is unsure by about that much, and those from the blank were mostly more negative than the measured ones.", "threshold_shift_of_all_cells_V": {"mean": -0.705, "standard_error": 0.066, "cells": 123, "mean_from_the_stack_with_no_layer": -0.446}, "r2SCAN": {"vacuum_step_hafnia_less_silica_eV": -1.7, "slab_gap_eV": 3.286, "highest_filled_state_shares": {"O": 0.91, "Si": 0.0, "Hf": 0.03, "Po": 0.06, "Ga": 0.0}, "lowest_empty_state_shares": {"O": 0.48, "Si": 0.02, "Hf": 0.01, "Po": 0.47, "Ga": 0.01}, "threshold_shift_V": -0.141, "largest_force_left_eV_per_angstrom": 0.836, "dopants": {"Ga": {"effective_coordination_number": 4.35, "oxygen_bond_angstrom": 1.878, "share_of_its_oxygens_on_Si": 0.44, "share_of_its_oxygens_on_Hf": 0.44}, "Po": {"effective_coordination_number": 3.71, "oxygen_bond_angstrom": 2.085, "share_of_its_oxygens_on_Si": 0.45, "share_of_its_oxygens_on_Hf": 0.41}}, "Si_O_Si_bridges": 41, "oxygens_on_one_Si": 14, "O_O_bonds": 0}, "structure_from_the_learned_potentials": {"cell_angstrom": [10.5, 10.5, 30.0], "elements": "O Si O Si O O Si Si O Si O Si O O O O Si O O O O Si Si O O O Si O O O O O Si O O O O Si O O O O Si O O Si Si Si O O O Si O O Si O O O O O O Si Si O O O O O Si Si Si Si O Hf O O Hf O O O Hf Hf O O O Hf O Hf O Hf O O Hf O O O O Hf O O O O O Hf Hf O O Hf Hf O O Hf Hf O Hf O O Hf O O O O O O O O Hf O Hf O Hf O O O O O O Hf O O O Hf Hf Hf O O O Po O Po Po O Po O Ga O O O Po O O O O Po Ga O O", "tags": "00111000011111000101011110011001010101110110101111110011011000000000001111222222211212111121222212111111212122222222212111122221112212121111211111111111111111111111111", "positions_angstrom": [[10.264, 2.8, 5.684], [2.263, 7.018, 7.228], [5.151, 5.222, 12.424], [7.103, 3.096, 15.959], [3.783, 8.776, 10.426], [3.798, 2.827, 8.473], [10.419, 5.594, 7.724], [8.931, 3.667, 6.193], [3.517, 6.931, 6.225], [4.728, 9.175, 11.671], [6.938, 1.56, 10.16], [3.924, 2.633, 10.049], [0.444, 2.499, 20.842], [4.337, 1.085, 10.27], [2.628, 7.058, 8.809], [5.298, 7.05, 8.049], [6.586, 6.3, 8.641], [9.417, 2.445, 10.216], [7.691, 7.498, 8.706], [8.935, 6.857, 11.091], [1.378, 5.684, 7.045], [9.964, 1.642, 11.483], [4.316, 1.012, 13.474], [0.338, 0.321, 11.125], [8.679, 1.312, 12.398], [4.754, 1.205, 6.532], [3.985, 2.627, 6.869], [5.67, 1.68, 12.99], [0.487, 2.498, 12.409], [5.816, 10.239, 8.502], [1.142, 0.468, 6.314], [3.968, 10.114, 12.726], [9.658, 3.0, 8.754], [3.017, 1.979, 13.241], [2.437, 2.69, 6.32], [8.595, 2.756, 15.368], [10.167, 6.987, 8.5], [6.068, 4.64, 11.226], [5.093, 3.605, 10.489], [6.07, 9.804, 11.072], [7.506, 3.908, 5.406], [1.232, 8.301, 10.723], [5.838, 0.456, 9.939], [3.308, 9.922, 7.624], [1.944, 4.298, 13.342], [5.055, 7.336, 6.462], [0.396, 9.557, 10.124], [9.044, 7.546, 9.592], [6.38, 5.814, 10.156], [7.343, 3.902, 11.822], [9.372, 9.097, 9.87], [4.229, 6.505, 12.673], [1.452, 8.335, 6.72], [1.031, 9.946, 8.721], [2.657, 7.623, 10.333], [2.574, 3.037, 10.878], [5.306, 8.948, 6.238], [3.046, 6.569, 11.527], [3.946, 6.465, 14.255], [5.923, 6.235, 5.596], [10.247, 4.506, 8.906], [1.723, 9.815, 7.299], [6.281, 4.722, 6.168], [6.855, 5.044, 7.657], [4.933, 3.802, 6.24], [8.547, 2.899, 7.576], [9.44, 5.187, 6.503], [0.447, 2.175, 8.169], [0.943, 2.064, 6.599], [4.836, 10.209, 7.197], [2.048, 2.947, 12.408], [9.107, 7.026, 12.723], [7.497, 9.843, 14.2], [0.481, 9.008, 18.933], [0.628, 6.322, 24.53], [0.623, 8.764, 24.592], [9.378, 2.376, 24.169], [2.374, 6.371, 22.571], [4.124, 6.321, 24.528], [2.375, 1.124, 22.587], [2.374, 7.617, 24.16], [4.133, 4.149, 18.647], [3.968, 3.114, 16.915], [9.375, 9.096, 22.778], [10.043, 5.817, 13.256], [5.877, 2.376, 24.169], [4.177, 0.248, 20.782], [6.105, 1.242, 20.494], [7.546, 8.316, 16.646], [2.486, 6.528, 20.441], [5.872, 6.375, 22.571], [9.456, 4.825, 19.169], [0.627, 4.959, 23.053], [2.375, 3.842, 22.772], [7.626, 8.764, 24.594], [0.626, 3.521, 24.588], [7.7, 10.453, 20.931], [9.375, 7.62, 24.162], [9.3, 10.286, 18.649], [3.342, 7.359, 18.71], [8.991, 7.847, 19.279], [5.839, 5.273, 18.982], [2.791, 2.855, 19.601], [9.57, 6.34, 20.452], [4.125, 10.211, 23.07], [0.481, 10.367, 20.898], [9.378, 6.372, 22.575], [0.776, 3.687, 19.2], [7.627, 10.212, 23.072], [5.877, 3.847, 22.774], [7.627, 1.079, 24.546], [2.376, 2.374, 24.17], [0.625, 10.211, 23.07], [9.379, 3.842, 22.77], [7.629, 4.958, 23.051], [0.629, 1.077, 24.546], [4.124, 8.762, 24.59], [9.382, 1.211, 20.394], [4.127, 1.076, 24.545], [6.197, 8.097, 19.474], [4.063, 5.167, 20.854], [0.993, 7.799, 17.534], [2.165, 5.187, 18.73], [5.877, 9.1, 22.782], [7.629, 3.521, 24.584], [5.876, 1.128, 22.587], [5.875, 7.618, 24.16], [6.562, 1.558, 16.346], [7.619, 9.091, 18.462], [5.569, 2.772, 19.291], [4.125, 4.958, 23.053], [2.374, 9.097, 22.779], [7.602, 5.527, 20.872], [9.376, 1.123, 22.589], [0.782, 7.656, 20.398], [7.624, 6.324, 24.524], [8.819, 2.334, 18.661], [2.13, 1.1, 20.366], [0.777, 5.176, 20.926], [4.08, 7.829, 20.938], [4.125, 3.519, 24.586], [7.494, 3.964, 19.224], [4.281, 9.086, 19.224], [5.688, 6.501, 20.523], [7.284, 3.982, 17.274], [6.076, 3.946, 15.002], [4.245, 0.64, 15.045], [9.896, 1.702, 17.031], [5.161, 7.84, 12.482], [4.736, 0.908, 16.99], [4.052, 4.481, 15.211], [1.693, 5.654, 15.665], [9.551, 10.152, 14.059], [0.41, 3.504, 17.059], [2.316, 6.546, 17.279], [9.898, 8.416, 13.027], [6.121, 0.069, 18.831], [10.052, 9.838, 15.91], [0.337, 4.578, 14.687], [7.707, 2.555, 20.76], [0.756, 1.508, 18.679], [4.684, 9.298, 17.163], [4.025, 5.637, 16.893], [6.565, 8.203, 14.883], [7.078, 2.101, 11.916], [7.732, 7.021, 13.624], [2.372, 9.942, 19.107]]}, "structure_after_r2SCAN": {"cell_angstrom": [10.5, 10.5, 30.0], "elements": "O Si O Si O O Si Si O Si O Si O O O O Si O O O O Si Si O O O Si O O O O O Si O O O O Si O O O O Si O O Si Si Si O O O Si O O Si O O O O O O Si Si O O O O O Si Si Si Si O Hf O O Hf O O O Hf Hf O O O Hf O Hf O Hf O O Hf O O O O Hf O O O O O Hf Hf O O Hf Hf O O Hf Hf O Hf O O Hf O O O O O O O O Hf O Hf O Hf O O O O O O Hf O O O Hf Hf Hf O O O Po O Po Po O Po O Ga O O O Po O O O O Po Ga O O", "tags": "00111000011111000101011110011001010101110110101111110011011000000000001111222222211212111121222212111111212122222222212111122221112212121111211111111111111111111111111", "positions_angstrom": [[10.264, 2.8, 5.684], [2.263, 7.018, 7.228], [5.058, 4.939, 12.242], [7.688, 2.994, 15.621], [3.847, 8.698, 10.41], [3.798, 2.827, 8.473], [10.419, 5.594, 7.724], [8.931, 3.667, 6.193], [3.517, 6.931, 6.225], [4.868, 8.968, 11.626], [7.144, 1.37, 10.177], [4.113, 2.603, 10.004], [1.107, 2.355, 20.516], [4.493, 1.062, 10.315], [2.628, 7.058, 8.809], [5.298, 7.05, 8.049], [6.586, 6.3, 8.641], [9.482, 2.467, 10.238], [7.691, 7.498, 8.706], [8.98, 6.819, 11.089], [1.378, 5.684, 7.045], [10.121, 1.688, 11.482], [4.474, 0.845, 13.353], [0.397, 0.326, 11.127], [8.862, 1.478, 12.467], [4.754, 1.205, 6.532], [3.985, 2.627, 6.869], [5.85, 1.558, 12.932], [0.697, 2.566, 12.312], [5.816, 10.239, 8.502], [1.142, 0.468, 6.314], [4.167, 9.904, 12.724], [9.658, 3.0, 8.754], [3.154, 1.757, 13.068], [2.437, 2.69, 6.32], [9.22, 2.653, 15.165], [10.167, 6.987, 8.5], [6.164, 4.573, 11.117], [5.423, 3.463, 10.25], [6.192, 9.646, 11.033], [7.506, 3.908, 5.406], [1.27, 8.31, 10.747], [5.955, 0.358, 9.964], [3.308, 9.922, 7.624], [2.285, 4.163, 13.393], [5.055, 7.336, 6.462], [0.417, 9.551, 10.136], [9.051, 7.536, 9.604], [6.38, 5.84, 10.162], [7.454, 3.928, 11.778], [9.392, 9.086, 9.902], [4.275, 6.323, 12.549], [1.452, 8.335, 6.72], [1.031, 9.946, 8.721], [2.666, 7.599, 10.334], [2.861, 3.132, 10.887], [5.306, 8.948, 6.238], [3.026, 6.495, 11.504], [4.192, 6.208, 14.159], [5.923, 6.235, 5.596], [10.247, 4.506, 8.906], [1.723, 9.815, 7.299], [6.281, 4.722, 6.168], [6.855, 5.044, 7.657], [4.933, 3.802, 6.24], [8.547, 2.899, 7.576], [9.44, 5.187, 6.503], [0.447, 2.175, 8.169], [0.943, 2.064, 6.599], [4.836, 10.209, 7.197], [2.274, 2.89, 12.362], [9.128, 7.035, 12.744], [6.662, 9.358, 14.516], [1.152, 8.898, 18.742], [1.322, 6.123, 24.187], [1.317, 8.564, 24.249], [10.072, 2.176, 23.826], [3.068, 6.172, 22.229], [4.818, 6.121, 24.186], [3.069, 0.924, 22.245], [3.068, 7.418, 23.818], [4.821, 4.007, 18.372], [4.75, 2.88, 16.668], [10.068, 8.897, 22.436], [10.337, 6.031, 13.27], [6.571, 2.176, 23.826], [4.891, 0.087, 20.449], [6.805, 1.043, 20.15], [8.045, 7.842, 16.539], [3.136, 6.336, 20.123], [6.566, 6.176, 22.228], [10.115, 4.626, 18.825], [1.321, 4.759, 22.711], [3.069, 3.642, 22.429], [8.32, 8.564, 24.251], [1.319, 3.321, 24.245], [8.398, 10.274, 20.571], [10.069, 7.42, 23.819], [10.012, 10.114, 18.32], [4.01, 7.153, 18.387], [9.68, 7.692, 19.02], [6.515, 5.155, 18.653], [3.459, 2.698, 19.248], [10.25, 6.144, 20.126], [4.819, 10.011, 22.727], [1.178, 10.203, 20.569], [10.072, 6.172, 22.232], [1.441, 3.504, 18.828], [8.32, 10.012, 22.729], [6.571, 3.647, 22.432], [8.32, 0.879, 24.204], [3.07, 2.174, 23.827], [1.319, 10.011, 22.728], [10.073, 3.642, 22.427], [8.322, 4.758, 22.708], [1.322, 0.877, 24.203], [4.817, 8.563, 24.247], [10.077, 1.058, 20.029], [4.82, 0.877, 24.202], [6.883, 8.001, 19.241], [4.746, 4.99, 20.491], [1.698, 7.832, 17.26], [2.804, 5.029, 18.392], [6.57, 8.901, 22.439], [8.323, 3.321, 24.242], [6.57, 0.928, 22.245], [6.568, 7.419, 23.818], [7.076, 1.444, 15.815], [8.326, 8.923, 18.157], [6.24, 2.618, 19.016], [4.819, 4.758, 22.71], [3.068, 8.897, 22.436], [8.283, 5.338, 20.527], [10.07, 0.923, 22.246], [1.461, 7.466, 20.117], [8.317, 6.124, 24.182], [9.396, 2.098, 18.197], [2.816, 0.966, 20.052], [1.455, 4.984, 20.576], [4.737, 7.66, 20.604], [4.818, 3.32, 24.243], [8.162, 3.788, 18.891], [4.942, 8.902, 18.955], [6.383, 6.353, 20.206], [7.793, 3.844, 16.958], [6.679, 3.897, 14.667], [4.344, 0.671, 14.963], [10.54, 1.505, 16.622], [5.264, 7.579, 12.314], [5.392, 0.748, 16.644], [4.641, 4.201, 14.901], [1.917, 5.83, 15.523], [8.505, 10.076, 13.902], [1.056, 3.353, 16.716], [2.887, 6.439, 16.984], [9.637, 8.611, 13.006], [6.807, -0.091, 18.424], [9.406, 10.158, 15.617], [0.649, 4.688, 14.626], [8.418, 2.373, 20.392], [1.372, 1.346, 18.394], [5.323, 8.976, 16.816], [4.602, 5.381, 16.57], [6.521, 7.532, 15.311], [7.23, 2.126, 11.825], [7.764, 6.859, 13.631], [3.091, 9.823, 18.796]]}, "run_times": ["melt and quench of 2 cells with the learned potential PET-MAD, 64 runs (167 atoms): 2,151 to 11,276 s each on 4 vCPUs (AMD EPYC, Intel Xeon).", "r²SCAN relaxation, 127 runs (167 atoms): 520 to 3,984 s each on 16 vCPUs (AMD EPYC, Intel Xeon).", "HSE06 single point, 4 runs (167 atoms): 663 to 1,108 s each on 16 vCPUs (AMD EPYC, Intel Xeon)."]}